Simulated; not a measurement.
{"formula": "KH2Cl3", "space_group": "C2/c", "property": "electric field gradients and quadrupole couplings", "method": {"name": "r²SCAN", "program": "dft", "known_error": "In our tests on 74 crystals, 83 quadrupole couplings of various elements lay typically 10% from the measured ones, and within 25% four times in five, though small ones can be far off."}, "notes": ["The gradients are for atoms at rest. Vzz is the tensor's principal value of largest size. A coupling is the size of eQVzz/h, for the isotope's tabulated quadrupole moment Q (Stone, IAEA, INDC(NDS)-0833, 2021). A site's number counts its element's sites in the structure's order.", "Our tests had no ²H.", "The remaining notes are on the crystal's structure and ground state.", "The gap of a halide in r²SCAN is typically 25 to 35% too narrow, by our tests."], "values": {"sites": {"K": {"Vzz_1e21_V_per_m2": -0.64, "asymmetry": 0.69, "isotope": "39K", "quadrupole_coupling_size_MHz": 0.926, "highest_NQR_line_MHz": 0.498}, "H": {"Vzz_1e21_V_per_m2": 1.22, "asymmetry": 0.02, "isotope": "2H", "quadrupole_coupling_size_MHz": 0.084, "highest_NQR_line_MHz": 0.064}, "Cl1": {"Vzz_1e21_V_per_m2": -5.67, "asymmetry": 0.34, "Vzz_axis": "at 87° to the line to its nearest atom, an H", "isotope": "35Cl", "quadrupole_coupling_size_MHz": 11.2, "highest_NQR_line_MHz": 5.71}, "Cl2": {"Vzz_1e21_V_per_m2": 21.4, "asymmetry": 0.09, "Vzz_axis": "towards a neighbouring H", "isotope": "35Cl", "quadrupole_coupling_size_MHz": 42.4, "highest_NQR_line_MHz": 21.2}}}, "structure": {"cell": {"a": 10.781, "b": 7.786, "c": 6.987, "beta": 113.14}, "sites": [["K", "4e", 0, 0.2338, 0.25], ["H", "8f", 0.1202, 0.3234, 0.7225], ["Cl", "4e", 0, 0.8337, 0.25], ["Cl", "8f", 0.1957, 0.4404, 0.6678]], "relaxed_in": "r²SCAN", "starting_structure": "a calculated one from the Alexandria database"}, "ground_state": {"method": "r²SCAN", "program": "dft", "energy_above_hull_meV_per_atom": 11, "magnetic_order": "none"}, "notes_on_the_results": {"notes": ["By Löwdin's projections, Cl1's p orbital along the axis of Vzz holds 1.96 electrons, and the two across it 1.81 each on average; Cl2's p orbital along the axis of Vzz holds 1.49 electrons, and the two across it 1.97 each on average. These counts move charge from anions to cations, so they compare only between sites with like neighbours, and to about 0.03 electron. In our tests such counts followed large changes of a gradient, but not always those of about 10%."]}, "run_times": {"this_property": ["r²SCAN single point with electric field gradients (12 atoms, 144 k-points): 5 s on 4 vCPUs (AMD EPYC).", "r²SCAN single point (12 atoms, 144 k-points): 7 s on 4 vCPUs (AMD EPYC).", "Together these used 48 vCPU-seconds."]}}